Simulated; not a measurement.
{"step": "CH3C(O)2CHC(CH3)O* + O* → CH3C(O)2CHC(CH2)O* + OH*", "face": "Ru(10-11)", "about": "Part of a network of reactions for the thermal atomic layer deposition of Ru on itself. The slab was cut from the crystal at rev-vdW-DF2's lattice (a = 2.711, c = 4.276 Å), and is 6.5 Å thick, with its lowest 50% of atoms held. In rev-vdW-DF2 its surface energy is 10% above that of the lowest face that was tried, (0001). In rev-vdW-DF2's tests of this slab with Cl, CO and an adatom, a finer k-mesh than the energies' moved an energy of adsorption by up to 0.02 eV (1.0%), a wider cell (where the site was the same) by 0.008 eV (0.4%), and more held layers by 0.09 eV (4.8%), where the percentages are of those energies' mean size.", "method": "Plane-wave PAW DFT in our DFT code. rev-vdW-DF2 made the structures and vibrations, from starts that learned potentials proposed, and r²SCAN+rVV10, optB88-vdW and RPBE are single points on those structures. optB88-vdW is close kin to rev-vdW-DF2, so their agreement shows little, and RPBE has no dispersion, so it binds large fragments too weakly. A star marks what is adsorbed. Each fragment is alone in its cell on a clean face, where a film that grows is crowded and rough. Energies are electronic, with no zero-point energy unless they say so. The slab is Ru56, with its lowest 28 atoms held, in a cell of 0.93 nm² by 25 Å, with a dipole correction. Its k-mesh is 2×2 shifted for structures and 3×3 for energies, which are extrapolated from a Gaussian smearing of 0.2 eV. Each energy had a search for lower electronic states. rev-vdW-DF2's also tested for a magnet, and the other methods have spin only where it found one. Wavenumbers are with the slab held still, so by the reduced mass the stretch of a bond to one of its atoms is too low, by up to about half where that atom is much the lighter. Reactants and products are each at their lowest found, and apart, from runs that aren't among those timed here. Atoms count as bonded within 1.22 times the sum of their covalent radii plus 0.1 Å, and hollows of different stacking aren't told apart.", "search": "The learned potential PET-MAD began 18 scans and 40 guesses with the bonds half made, and refined the lowest, which it also tried at 24 other places. Another learned potential climbed from 32 copies of the lowest tops. DFT tried 4 of the lowest paths, and a lower one may exist. Moves between sites and conformers are taken to be faster than the step. One calculator jumped between all these structures, which is the likely cause of any warning on its trajectory's energy.", "known_errors": ["Against 15 barriers of small molecules on Ru, Rh, Ir and NiAl, derived from measurements (three are those of functionals that match molecular beams, one of them RPBE), the mean absolute error was 0.41 eV (46% of the mean size) in rev-vdW-DF2, 0.50 (55%) in r²SCAN+rVV10, 0.35 (39%) in optB88-vdW and 0.16 (18%) in RPBE. On average rev-vdW-DF2 put the 7 from the gas 0.56 eV (77%) too low, the 5 splittings on the surface 0.29 eV (31%) too low and the 3 recombinations 0.28 eV (22%) too high. In rev-vdW-DF2, 29 differences between them of over 0.2 eV (0.87 on average) were 58% off, and 86% had the right sign. So rev-vdW-DF2 missed our pass mark (0.2 eV and 25%, with differences under 50% off and 85% right in sign). RPBE met it. Trends between faces are barely tested. No measured case had a halogen, a precursor or a large ligand, or was on Mo or a silicide.", "A random 162 steps were searched again on PET-MAD alone, about three times as hard and from another seed. In rev-vdW-DF2 its top was over 0.1 eV lower (about 14% of a typical barrier) in 24, and that much higher in 11. Only 10 of the lower ones were converged saddles that lead to the products, and those were at most 0.5 eV lower.", "As a test of the program alone, VASP made r²SCAN+rVV10 single points on the same structures for 1099 steps of smaller fragments without spin. Its barriers differed from our DFT code's by a mean 0.004 eV (0.6% of their mean size), and by at most 0.03."], "outcome": "The top is a saddle that was converged on DFT's forces, with a negative curvature along its mode. DFT relaxations from its two sides gave the structures before and after it. Those could stop at 0.05 eV/Å, so either may be a shelf and no true minimum.", "top_above_the_reactants_eV": {"rev-vdW-DF2": 1.21, "r²SCAN+rVV10": 1.22, "optB88-vdW": 1.21, "RPBE": 1.32, "range": "0.11 eV, 9% of their mean size (0.01 eV without RPBE)"}, "reaction_energy_eV": {"rev-vdW-DF2": 0.09, "r²SCAN+rVV10": 0.01, "optB88-vdW": 0.1, "RPBE": 0.16, "range": "0.15 eV, of values near zero (0.09 eV without RPBE)", "signs": "too near zero to tell"}, "rates": {"about": "By transition-state theory, at kT/h over the highest in free energy of the top and the two sides, with no tunnelling, diffusion or count of equivalent paths. Where two fragments meet, a constant is per site, and is to be multiplied by both coverages. The adsorbate's atoms vibrate harmonically on a rigid slab, with imaginary modes and those under 50 cm⁻¹ raised to that, which understates the entropy of what is loosely bound.", "°C": [200, 300, 400], "forward": {"rev-vdW-DF2_zero_point_change_to_the_top_eV": -0.11, "rev-vdW-DF2_prefactor_over_the_top_at_300_°C_per_s": "3.2e+12", "log10_rate_constant_per_s": {"rev-vdW-DF2": [0.7, 2.8, 4.3], "r²SCAN+rVV10": [0.6, 2.7, 4.2], "optB88-vdW": [0.8, 2.9, 4.3], "RPBE": [-0.4, 1.9, 3.5], "range": [1.2, 1.0, 0.8], "range_without_RPBE": [0.2, 0.2, 0.1]}}, "backward": {"rev-vdW-DF2_zero_point_change_to_the_top_eV": -0.09, "rev-vdW-DF2_prefactor_over_the_top_at_300_°C_per_s": "2.6e+12", "log10_rate_constant_per_s": {"rev-vdW-DF2": [1.4, 3.3, 4.7], "r²SCAN+rVV10": [0.5, 2.6, 4.0], "optB88-vdW": [1.6, 3.5, 4.8], "RPBE": [1.0, 3.0, 4.4], "range": [1.1, 0.9, 0.8], "range_without_RPBE": [1.1, 0.9, 0.8]}}}, "in_rev-vdW-DF2": {"apart": {"CH3C(O)2CHC(CH3)O*": "C to 1 Ru (×2); O to 2 Ru (×3)", "O*": "O to 3 Ru", "CH3C(O)2CHC(CH2)O*": "C to 1 Ru (×2); O to 1 Ru; O to 2 Ru (×2)", "OH*": "O to 3 Ru"}, "along_the_path": {"before": {"eV_against_the_top_on_the_structures_mesh": -0.74, "parting_C1–H2_Å": 1.09, "forming_H2–O16_Å": 2.35, "bonded": "O to 2 Ru (×3); C to 1 Ru; O to 3 Ru"}, "top": {"eV_against_the_top_on_the_structures_mesh": 0.0, "parting_C1–H2_Å": 1.55, "forming_H2–O16_Å": 1.11, "bonded": "O to 2 Ru (×3); C to 1 Ru; O to 3 Ru"}, "after": {"eV_against_the_top_on_the_structures_mesh": -0.01, "parting_C1–H2_Å": 1.76, "forming_H2–O16_Å": 1.03, "bonded": "O to 2 Ru (×3); C to 1 Ru; O to 3 Ru"}}, "at_the_top": {"bonds_to_the_slab_Å": {"O6–Ru(s)": [2.13, 2.17], "C7–Ru(s)": [2.19], "O14–Ru(s)": [2.07, 2.1], "O15–Ru(s)": [2.05, 2.16], "O16–Ru(s)": [2.08, 2.09, 2.15]}, "own_bonds_Å": {"C1–C5": 1.39, "C5–O6": 1.34, "C5–C7": 1.48, "C7–C9": 1.54, "C9–C10": 1.52, "C9–O14": 1.44, "C9–O15": 1.44}, "bader_charge_e": -2.17, "bader_charges_e": {"C1": -0.15, "C5": 0.56, "O6": -1.06, "C7": -0.16, "C9": 0.87, "C10": 0.03, "O14": -0.94, "O15": -0.95, "O16": -1.02}, "work_function_eV": {"clean": 5.2, "with_it": 4.47}, "d_band_centre_of_the_bonded_atoms_when_clean_eV": -1.38, "largest_move_of_a_slab_atom_Å": 0.17, "wavenumbers_cm-1": "424i 129 147 168 216 221 235 245 274 296 312 329 392 410 460 497 512 565 582 602 643 647 685 756 807 879 903 939 960 976 1046 1084 1087 1138 1204 1227 1293 1346 1400 1423 1427 1607 2952 2958 3032 3034 3035 3129", "structure_Å": "C1 0.00 0.00 3.18; H2 1.07 0.54 2.20; H3 -0.50 0.93 3.45; H4 0.70 -0.43 3.90; C5 -0.63 -0.85 2.28; O6 -1.77 -0.48 1.67; C7 -0.08 -2.18 1.90; H8 0.87 -2.35 2.43; C9 -1.01 -3.37 2.19; C10 -1.13 -3.68 3.67; H11 -1.51 -2.81 4.21; H12 -1.83 -4.52 3.81; H13 -0.15 -3.96 4.08; O14 -2.33 -3.16 1.66; O15 -0.60 -4.57 1.52; O16 1.71 0.82 1.34; Ru(s) -2.22 0.90 0.06; Ru(s) -2.31 -1.80 0.09; Ru(s) 0.38 -1.89 -0.23; Ru(s) -2.27 -4.63 0.16; Ru(s) 0.46 -4.56 -0.24; Ru(s) 0.45 0.88 -0.32; Ru(s) 2.64 2.23 0.01; Ru(s) 2.66 -0.50 0.02"}}, "run_times": ["a search for a fragment's poses with the learned potential PET-MAD (71 atoms): 432 s on 16 vCPUs (AMD EPYC).", "a search for a step's saddles with the learned potential PET-MAD (72 atoms): 1,143 s on 16 vCPUs (AMD EPYC).", "rev-vdW-DF2 search for a saddle and its ends in our DFT code, with the learned potential PET-MAD choosing the steps, 2 runs (72 atoms): 306 to 757 s each on 16 vCPUs (AMD EPYC, Intel Xeon).", "rev-vdW-DF2 relaxation of a slab in our DFT code (56 atoms): 27 s on 16 vCPUs (AMD EPYC).", "rev-vdW-DF2 single point on a slab in our DFT code, with a search for lower electronic states, 3 runs (56 to 72 atoms): 19 to 386 s each on 16 vCPUs (AMD EPYC).", "r²SCAN+rVV10 single point on a slab in our DFT code, with a search for lower electronic states, 2 runs (56 to 72 atoms): 107 to 365 s each on 16 vCPUs (AMD EPYC, Intel Xeon).", "optB88-vdW single point on a slab in our DFT code, with a search for lower electronic states, 2 runs (56 to 72 atoms): 49 to 68 s each on 16 vCPUs (Intel Xeon).", "RPBE single point on a slab in our DFT code, with a search for lower electronic states, 2 runs (56 to 72 atoms): 29 to 39 s each on 16 vCPUs (AMD EPYC, Intel Xeon).", "searches for saddles and their ends with a learned potential, and not DFT (72 atoms): 22 s on one shared H100.", "rev-vdW-DF2 force constants of an adsorbate by finite differences in our DFT code, 3 runs (72 atoms): 797 to 1,172 s each on 16 vCPUs (Intel Xeon)."]}